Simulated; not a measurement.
{"formula": "Sc4Zn3Al", "space_group": "R-3m", "property": "plasma frequency and Fermi velocity", "method": {"name": "r²SCAN", "program": "The DFT code and BoltzTraP2 26.3.1", "known_error": "In our tests on 28 metals, its plasma frequencies missed the measured ones by 13% in the median and were mostly too high, most of all in the magnets Fe and FeSn, at 1.7 and 2.6 times the measured."}, "notes": ["BoltzTraP2 interpolated the bands from 396 irreducible k-points. The sums over the Fermi surface are at 300 K, without spin–orbit coupling. The plasma frequency is Drude's, unscreened. All electrons are taken to have one mean free path λ, which isn't calculated. Correlations that make electrons heavier are left out."], "structure": {"cell": {"a": 4.729, "c": 23.178}, "sites": [["Sc", "6c", 0, 0, 0.1227], ["Sc", "6c", 0, 0, 0.3728], ["Zn", "3a", 0, 0, 0], ["Zn", "6c", 0, 0, 0.2478], ["Al", "3b", 0, 0, 0.5]], "relaxed_in": "r²SCAN", "starting_structure": "a calculated one from the Alexandria database"}, "values": {"plasma_frequency_eV": 3.52, "rms_fermi_velocity_1e5_m_per_s": 3.53, "resistivity_times_mean_free_path_1e-16_ohm_m2": 15.8, "lowest_plasma_frequency_eV": 3.5, "highest_plasma_frequency_eV": 3.55, "resistivity_times_mean_free_path_along_best_axis_1e-16_ohm_m2": 15.7, "resistivity_times_mean_free_path_along_worst_axis_1e-16_ohm_m2": 16.0}, "ground_state": {"method": "r²SCAN", "program": "dft", "energy_above_hull_meV_per_atom": 0, "magnetic_order": "none"}, "notes_on_the_results": {"notes": ["The plasma frequency is 3.50 eV in the ab plane and 3.55 along c, with a root mean square of 3.52. On their own k-mesh, these sums have 0.71 states per eV and atom at the Fermi level.", "The resistivity times λ is 15.7 × 10⁻¹⁶ Ω m² in the ab plane and 16.0 along c, with a harmonic mean of 15.8."]}, "run_times": {"this_property": ["r²SCAN single point with band energies, 2 runs (8 atoms, 338 k-points): 15 s (bands at 58 k-points) and 21 s (bands at 144 k-points) on 4 vCPUs (AMD EPYC).", "r²SCAN single point with band energies, 3 runs (8 atoms, 338 k-points): from 10 s (bands at 320 k-points) to 17 s (bands at 396 k-points) on 16 vCPUs (AMD EPYC), summing to 38 s.", "BoltzTraP2, band interpolation and Boltzmann transport, 3 runs (8 atoms, 6 bands): from 5 s (58 irreducible k-points) to 6 s (396 irreducible k-points) on 4 vCPUs (AMD EPYC), summing to 16 s.", "Together these used 14 vCPU-minutes."]}}